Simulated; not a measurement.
{"formula": "ZnGa2", "space_group": "I4/mmm", "property": "relaxed structure and formation energy", "method": {"name": "r²SCAN", "program": "dft", "known_error": "On alloys and other crystals with few anions or none in our tests, it missed measured formation enthalpies by 0.05 eV per atom and volumes by 1.5% on average. Its competing phases and elements may have used any of our builds. Put on one zero, their energies agreed within 0.13 meV per atom in nine of ten, but about one magnetic run in fifty ended in another state."}, "notes": ["A learned potential took the relaxation's first steps, and DFT finished it. No distortion of lower symmetry was looked for, except any that an order of spins or orbitals brings, so the crystal may be unstable against one.", "The hull is built from a list of measured and predicted phases of these elements, in the same method. Most of those were relaxed by a learned potential and then loosely by DFT, which in a few left the potential's cell as it was.", "The states at the Fermi level are averaged over about 0.1 eV.", "The formation energy is relative to hcp Zn and α-Ga."], "structure": {"cell": {"a": 2.859, "c": 12.147}, "sites": [["Zn", "2a", 0, 0, 0], ["Ga", "4e", 0, 0, 0.3391]], "relaxed_in": "r²SCAN", "before_relaxation": {"source": "a calculated one from the Alexandria database", "space_group": "I4/mmm", "cell": {"a": 2.899, "c": 12.547}, "sites": [["Zn", "2a", 0, 0, 0], ["Ga", "4e", 0, 0, 0.34]]}}, "values": {"formation_energy_eV_per_atom": 0.12, "energy_above_hull_meV_per_atom": 120, "cohesive_energy_eV_per_atom": 2.26, "band_gap_eV": 0.0, "states_at_fermi_level_per_eV_per_atom": 0.35, "unenhanced_sommerfeld_coefficient_mJ_per_K2_per_mol_of_atoms": 0.81, "density_g_per_cm3": 6.85, "volume_Å3_per_atom": 16.55, "magnetic_order": "none", "dimensions_of_bonding": 3, "is_polar": false, "nearest_neighbours_Å": {"Zn–Ga": 2.81}, "neighbours": {"Zn": "8 Ga at 2.81 Å and 4 Zn at 2.86 Å [cuboctahedron]", "Ga": "4 Zn at 2.81 Å and 8 Ga (4 at 2.86 and 4 at 2.96 Å) [cuboctahedron]"}, "lowest_mixture_of_other_formulas": [{"formula": "Ga", "share_of_atoms": 0.667}, {"formula": "Zn", "share_of_atoms": 0.333}], "energy_above_that_mixture_meV_per_atom": 120}, "notes_on_the_results": {"notes": ["Another structure of this formula, one built by analogy in space group Fddd, lies 28 meV per atom below the crystal. That structure has a formation energy of 0.092 eV per atom and 16.8 Å³ per atom, and is listed with 6 atoms in its primitive cell. On its own mesh of k-points, that structure's gap is zero in r²SCAN.", "The relaxed crystal is itself among the listed phases, one from Alexandria.", "No lower state came from starting with parallel spins."]}, "run_times": {"relaxation_and_ground_state": ["The learned potential PET-MAD, first guess at the structure, which DFT may not use (3 atoms): 13 s on 4 vCPUs (AMD EPYC).", "r²SCAN single point, 4 runs (3 atoms): from 5 s (576 k-points, light settings) to 6 s (576 k-points, spin-polarised, light settings) on 4 vCPUs, summing to 22 s.", "r²SCAN relaxation (3 atoms, 800 k-points, 9 steps): 14 s on 4 vCPUs (Intel Xeon).", "r²SCAN relaxation (3 atoms, 4,096 k-points, 8 steps): 13 s on 16 vCPUs (AMD EPYC).", "r²SCAN single point with band energies (3 atoms, 1,125 k-points, bands at 351 k-points): 10 s on 4 vCPUs (Intel Xeon).", "Together these used 7.4 vCPU-minutes."]}}